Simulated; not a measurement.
{"series": "Ions by the loss of NH2 from SnH₄₋ₙ(NH2)ₙ, in the gas", "what_changes": "the number of H ligands that NH2 replaces, n", "about": "These values are gathered from the members' own records, and the series may have further members that aren't given here. A pair of members is compared in the methods that have both. The methods disagree on it if two put it in opposite orders, each by more than any stated margin, and it's otherwise too close to tell if one is within that margin. Signs are counted likewise. A percentage is null where the mean size is within the margin. Agreement between methods doesn't show that they're right.", "quantities": [{"quantity": "the threshold at 0 K of dissociative attachment, with the electron on what is lost, in eV", "methods_and_checks": ["A threshold is the least energy that an electron has to bring for the parts at rest, with no barrier or resonance calculated, and a negative one means that the step gives out energy. Single points in PySCF, in a triple-zeta basis with diffuse functions (quadruple zeta for CCSD(T)), on ωB97X-D3(BJ) structures, with a shared spin–orbit shift and, unless the value is vertical, zero-point energy. A member may never have been made. Each ion has the lowest form that any start reached. Other isomers weren't searched for, and may lie lower. Thresholds of attachment aren't checked against measurements."], "members": [{"member": "e⁻ + SnH3(NH2) → SnH3 + NH2⁻", "ωB97M-V": 2.45, "PBE0-D3(BJ)": 2.48, "r²SCAN-D4": 2.37, "B2GP-PLYP-D3(BJ)": 2.46, "CCSD(T)": 2.43}, {"member": "e⁻ + SnH2(NH2)2 → SnH2(NH2) + NH2⁻", "ωB97M-V": 2.46, "PBE0-D3(BJ)": 2.45, "r²SCAN-D4": 2.33, "B2GP-PLYP-D3(BJ)": 2.46, "CCSD(T)": 2.46}, {"member": "e⁻ + SnH(NH2)3 → SnH(NH2)2 + NH2⁻", "ωB97M-V": 2.49, "PBE0-D3(BJ)": 2.46, "r²SCAN-D4": 2.31, "B2GP-PLYP-D3(BJ)": 2.47, "CCSD(T)": 2.5}, {"member": "e⁻ + Sn(NH2)4 → Sn(NH2)3 + NH2⁻", "ωB97M-V": 2.47, "PBE0-D3(BJ)": 2.42, "r²SCAN-D4": 2.25, "B2GP-PLYP-D3(BJ)": 2.44, "CCSD(T)": 2.49}], "agreement": {"margin": 0.05, "all methods": {"on_each_member's_sign": {"agree": 4, "disagree": 0}, "on_each_pair's_order": {"agree": 0, "disagree": 2, "too_close_to_tell": 4}}, "PBE0-D3(BJ) against ωB97M-V": {"on_each_member's_sign": {"agree": 4, "disagree": 0}, "on_each_pair's_order": {"agree": 0, "disagree": 0, "too_close_to_tell": 6}, "mean_difference": -0.015, "mean_absolute_difference_as_percent_of_the_mean_size": 1.2, "mean_absolute_difference_in_changes_between_members_as_percent_of_their_mean_size": null}, "r²SCAN-D4 against ωB97M-V": {"on_each_member's_sign": {"agree": 4, "disagree": 0}, "on_each_pair's_order": {"agree": 0, "disagree": 0, "too_close_to_tell": 6}, "mean_difference": -0.153, "mean_absolute_difference_as_percent_of_the_mean_size": 6.2, "mean_absolute_difference_in_changes_between_members_as_percent_of_their_mean_size": null}, "B2GP-PLYP-D3(BJ) against ωB97M-V": {"on_each_member's_sign": {"agree": 4, "disagree": 0}, "on_each_pair's_order": {"agree": 0, "disagree": 0, "too_close_to_tell": 6}, "mean_difference": -0.01, "mean_absolute_difference_as_percent_of_the_mean_size": 0.6, "mean_absolute_difference_in_changes_between_members_as_percent_of_their_mean_size": null}, "CCSD(T) against ωB97M-V": {"on_each_member's_sign": {"agree": 4, "disagree": 0}, "on_each_pair's_order": {"agree": 0, "disagree": 0, "too_close_to_tell": 6}, "mean_difference": 0.0025, "mean_absolute_difference_as_percent_of_the_mean_size": 0.5, "mean_absolute_difference_in_changes_between_members_as_percent_of_their_mean_size": null}}}, {"quantity": "the threshold at 0 K of dissociative ionisation, in eV", "methods_and_checks": ["A threshold is the least energy that an electron has to bring for the parts at rest, with no barrier or resonance calculated, and a negative one means that the step gives out energy. Single points in PySCF, in a triple-zeta basis with diffuse functions (quadruple zeta for CCSD(T)), on ωB97X-D3(BJ) structures, with a shared spin–orbit shift and, unless the value is vertical, zero-point energy. A member may never have been made. Each ion has the lowest form that any start reached. Other isomers weren't searched for, and may lie lower. The check that follows covers only the members that are marked as within it. On 16 measured thresholds of dissociative ionisation (of halomethanes, three hydrides and three carbonyls), ωB97M-V is off by a mean of 0.25 eV (2.1%), which passes the limit of 3% that was set beforehand, as do its trends."], "members": [{"member": "e⁻ + SnH3(NH2) → SnH3⁺ + NH2 + 2 e⁻", "ωB97M-V": 10.68, "PBE0-D3(BJ)": 10.65, "r²SCAN-D4": 10.65, "B2GP-PLYP-D3(BJ)": 10.67, "CCSD(T)": 10.77}, {"member": "e⁻ + SnH2(NH2)2 → SnH2(NH2)⁺ + NH2 + 2 e⁻", "ωB97M-V": 10.03, "PBE0-D3(BJ)": 9.94, "r²SCAN-D4": 9.91, "B2GP-PLYP-D3(BJ)": 9.99, "CCSD(T)": 10.09}, {"member": "e⁻ + SnH(NH2)3 → SnH(NH2)2⁺ + NH2 + 2 e⁻", "ωB97M-V": 9.77, "PBE0-D3(BJ)": 9.65, "r²SCAN-D4": 9.62, "B2GP-PLYP-D3(BJ)": 9.72, "CCSD(T)": 9.85}, {"member": "e⁻ + Sn(NH2)4 → Sn(NH2)3⁺ + NH2 + 2 e⁻", "note": "Sn(NH2)3⁺ keeps 2 imaginary modes, of up to 77i cm⁻¹, which pushing the atoms that way didn't remove.", "ωB97M-V": 9.7, "PBE0-D3(BJ)": 9.58, "r²SCAN-D4": 9.57, "B2GP-PLYP-D3(BJ)": 9.67, "CCSD(T)": 9.8}], "agreement": {"margin": 0.05, "all methods": {"on_each_member's_sign": {"agree": 4, "disagree": 0}, "on_each_pair's_order": {"agree": 5, "disagree": 0, "too_close_to_tell": 1}}, "PBE0-D3(BJ) against ωB97M-V": {"on_each_member's_sign": {"agree": 4, "disagree": 0}, "on_each_pair's_order": {"agree": 6, "disagree": 0}, "mean_difference": -0.09, "mean_absolute_difference_as_percent_of_the_mean_size": 0.9, "mean_absolute_difference_in_changes_between_members_as_percent_of_their_mean_size": 9.4}, "r²SCAN-D4 against ωB97M-V": {"on_each_member's_sign": {"agree": 4, "disagree": 0}, "on_each_pair's_order": {"agree": 5, "disagree": 0, "too_close_to_tell": 1}, "mean_difference": -0.107, "mean_absolute_difference_as_percent_of_the_mean_size": 1.1, "mean_absolute_difference_in_changes_between_members_as_percent_of_their_mean_size": 11.6}, "B2GP-PLYP-D3(BJ) against ωB97M-V": {"on_each_member's_sign": {"agree": 4, "disagree": 0}, "on_each_pair's_order": {"agree": 5, "disagree": 0, "too_close_to_tell": 1}, "mean_difference": -0.0325, "mean_absolute_difference_as_percent_of_the_mean_size": 0.3, "mean_absolute_difference_in_changes_between_members_as_percent_of_their_mean_size": 4.1}, "CCSD(T) against ωB97M-V": {"on_each_member's_sign": {"agree": 4, "disagree": 0}, "on_each_pair's_order": {"agree": 5, "disagree": 0, "too_close_to_tell": 1}, "mean_difference": 0.0825, "mean_absolute_difference_as_percent_of_the_mean_size": 0.8, "mean_absolute_difference_in_changes_between_members_as_percent_of_their_mean_size": 4.1}}}, {"quantity": "the threshold at 0 K of dissociative attachment, with the electron on what remains, in eV", "methods_and_checks": ["A threshold is the least energy that an electron has to bring for the parts at rest, with no barrier or resonance calculated, and a negative one means that the step gives out energy. Single points in PySCF, in a triple-zeta basis with diffuse functions (quadruple zeta for CCSD(T)), on ωB97X-D3(BJ) structures, with a shared spin–orbit shift and, unless the value is vertical, zero-point energy. A member may never have been made. Each ion has the lowest form that any start reached. Other isomers weren't searched for, and may lie lower. Thresholds of attachment aren't checked against measurements."], "members": [{"member": "e⁻ + SnH3(NH2) → SnH3⁻ + NH2", "ωB97M-V": 1.26, "PBE0-D3(BJ)": 1.19, "r²SCAN-D4": 1.06, "B2GP-PLYP-D3(BJ)": 1.29, "CCSD(T)": 1.27}, {"member": "e⁻ + SnH2(NH2)2 → SnH2(NH2)⁻ + NH2", "ωB97M-V": 1.36, "PBE0-D3(BJ)": 1.3, "r²SCAN-D4": 1.17, "B2GP-PLYP-D3(BJ)": 1.36, "CCSD(T)": 1.36}, {"member": "e⁻ + SnH(NH2)3 → SnH(NH2)2⁻ + NH2", "ωB97M-V": 1.29, "PBE0-D3(BJ)": 1.25, "r²SCAN-D4": 1.12, "B2GP-PLYP-D3(BJ)": 1.27, "CCSD(T)": 1.3}, {"member": "e⁻ + Sn(NH2)4 → Sn(NH2)3⁻ + NH2", "ωB97M-V": 1.14, "PBE0-D3(BJ)": 1.1, "r²SCAN-D4": 0.94, "B2GP-PLYP-D3(BJ)": 1.09, "CCSD(T)": 1.13}], "agreement": {"margin": 0.05, "all methods": {"on_each_member's_sign": {"agree": 4, "disagree": 0}, "on_each_pair's_order": {"agree": 4, "disagree": 0, "too_close_to_tell": 2}}, "PBE0-D3(BJ) against ωB97M-V": {"on_each_member's_sign": {"agree": 4, "disagree": 0}, "on_each_pair's_order": {"agree": 4, "disagree": 0, "too_close_to_tell": 2}, "mean_difference": -0.0525, "mean_absolute_difference_as_percent_of_the_mean_size": 4.2, "mean_absolute_difference_in_changes_between_members_as_percent_of_their_mean_size": 15.9}, "r²SCAN-D4 against ωB97M-V": {"on_each_member's_sign": {"agree": 4, "disagree": 0}, "on_each_pair's_order": {"agree": 4, "disagree": 0, "too_close_to_tell": 2}, "mean_difference": -0.19, "mean_absolute_difference_as_percent_of_the_mean_size": 15.0, "mean_absolute_difference_in_changes_between_members_as_percent_of_their_mean_size": 14.5}, "B2GP-PLYP-D3(BJ) against ωB97M-V": {"on_each_member's_sign": {"agree": 4, "disagree": 0}, "on_each_pair's_order": {"agree": 5, "disagree": 0, "too_close_to_tell": 1}, "mean_difference": -0.01, "mean_absolute_difference_as_percent_of_the_mean_size": 2.0, "mean_absolute_difference_in_changes_between_members_as_percent_of_their_mean_size": 37.7}, "CCSD(T) against ωB97M-V": {"on_each_member's_sign": {"agree": 4, "disagree": 0}, "on_each_pair's_order": {"agree": 5, "disagree": 0, "too_close_to_tell": 1}, "mean_difference": 0.0025, "mean_absolute_difference_as_percent_of_the_mean_size": 0.6, "mean_absolute_difference_in_changes_between_members_as_percent_of_their_mean_size": 10.1}}}]}